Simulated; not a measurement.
{"formula": "HfZrO4", "space_group": "P2_1", "property": "a dopant's or impurity's charge states, levels and formation energy", "of": {"defect": "interstitial Cu"}, "series": ["Guests between the atoms in HfZrO4 (P2_1)", "Cu between the atoms in different crystals"], "results": {"r²SCAN": {"method": {"name": "r²SCAN supercell at one k-point, searched from several starting structures in PBEsol, corrected for its size, and set against HSE06's band edges, with the energies of the states that are stable or nearly so from a larger supercell of 192 atoms", "program": "VASP 6.6.1 for the supercells and the alignment of the band edges, and our DFT code for the host's permittivities, gap in HSE06 and competing phases, with our own scripts for the search, the relaxations and the size correction", "known_error": "As it's run here, against 10 measured levels of interstitials (all in Si or Ge), this method was 0.08 eV off on average, or 7% of the gap (18% at worst), where guessing mid-gap is 27% off. Any that it didn't find in the gap (2) count as at its edge. That passed our mark. The tests of the method as it's run here weren't blind: the calculation, and our rules for which values count, were refined after results on those cases had been seen, though nothing was fitted to them. Formation energies were checked only for 8 interstitial 3d metals in Si, and were 0.43 eV (16%) from measured ones on average, and mostly too low.", "formation_energies": "They are VASP's, all shifted by under 0.01 eV, which is our DFT code's difference from it on single points at a charge of +1, each with its own elements. That is because VASP's PAW files here are lighter."}, "values": {"host_band_gap_in_HSE06_eV": 5.71, "stable_charges": [3, 2, 1, -1], "further_charges_may_be_stable": true, "transition_levels": [{"charges": "+3/+2", "above_valence_band_eV": 0.77, "below_conduction_band_eV": 4.94}, {"charges": "+2/+1", "above_valence_band_eV": 2.06, "below_conduction_band_eV": 3.65}, {"charges": "+1/-1", "above_valence_band_eV": 4.48, "below_conduction_band_eV": 1.23}], "formation_energy_with_fermi_level_at_valence_band_top_eV": {"+3": -2.41, "+2": -1.65, "+1": 0.42, "0": 5.19, "-1": 9.38}, "formation_energy_with_fermi_level_in_mid_gap_eV": 3.27, "growth_for_these_energies": {"favours_the_defect": "most", "chemical_potentials_from_elements_at_0_K_eV": {"Cu": 0.0}, "in_equilibrium_with": ["elemental Cu"]}, "unpaired_electrons": {"+3": 0, "+2": 1, "+1": 0, "-1": 0}}, "bader_charges": {"method": "Bader's partition of r²SCAN's density in our DFT code, on VASP's structures and spins, in units of e. They are usually much smaller than formal charges.", "by_the_cell's_charge": {"+3": {"guest": 1.19, "nearest_neighbours": [{"element": "O", "count": 5, "mean_charge": -1.23, "in_the_perfect_crystal": -1.36}]}, "+2": {"guest": 1.03, "nearest_neighbours": [{"element": "O", "count": 5, "mean_charge": -1.31, "in_the_perfect_crystal": -1.36}]}, "+1": {"guest": 0.67, "nearest_neighbours": [{"element": "O", "count": 5, "mean_charge": -1.34, "in_the_perfect_crystal": -1.36}]}, "−1": {"guest": -0.03, "nearest_neighbours": [{"element": "O", "count": 4, "mean_charge": -1.35, "in_the_perfect_crystal": -1.36}]}, "−2": {"guest": -0.13, "nearest_neighbours": [{"element": "Zr", "count": 1, "mean_charge": 2.33, "in_the_perfect_crystal": 2.69}, {"element": "O", "count": 4, "mean_charge": -1.36, "in_the_perfect_crystal": -1.36}]}, "−3": {"guest": -0.34, "nearest_neighbours": [{"element": "Zr", "count": 1, "mean_charge": 2.3, "in_the_perfect_crystal": 2.69}, {"element": "O", "count": 3, "mean_charge": -1.36, "in_the_perfect_crystal": -1.36}]}}}, "second_code": {"method": "Our DFT code repeated the stable states in r²SCAN as single points on VASP's structures and spins, with its own PAW files and its own energies of the elements. It then searched each for a lower electronic state, with the spin free and the atoms held. The structures, the band edges, any change in a larger supercell and any hydrogen-like estimate are taken from the first calculation, so those aren't checked.", "levels_above_valence_band": {"(+3/+2)": {"VASP_eV": 0.77, "dft_eV": 0.81, "difference_as_percent_of_the_gap": 0.8}, "(+2/+1)": {"VASP_eV": 2.06, "dft_eV": 2.11, "difference_as_percent_of_the_gap": 0.9}, "(+1/−1)": {"VASP_eV": 4.48, "dft_eV": 4.5, "difference_as_percent_of_the_gap": 0.3}}, "formation_energy_from_the_elements_in_mid_gap": {"VASP_eV": 3.27, "dft_eV": 3.27, "difference_as_percent": 0.0}, "search_by_charge": {"+3": "It found no state more than 0.05 eV lower.", "+2": "It found no state more than 0.05 eV lower.", "+1": "It found no state more than 0.05 eV lower.", "−1": "It found no state more than 0.05 eV lower.", "−2": "It found no state more than 0.05 eV lower.", "−3": "It found no state more than 0.05 eV lower."}}, "g0w0": {"method": "Our DFT code ran G₀W₀ from r²SCAN, without spin–orbit coupling, on the host's own cell, with a k-mesh of 3×3×3, and on the defect's closed shells, with the supercell's 96 sites and one k-point. A closed shell's quasiparticle gives the level with the atoms held, and our own code corrects that for the cell's size, taking its charge as a point. VASP's energy of the relaxation that follows is added where an electron leaves, and subtracted where one arrives. A level that takes several electrons at once is the mean of its steps. These levels weren't converged in the cell's size or checked against measurements, and a d or f level can depend strongly on the functional from which G₀W₀ starts.", "host's_gap_eV": 6.01, "levels": {"(+3/+2)": {"r²SCAN's_level_as_percent_of_HSE06's_gap": 13, "G₀W₀'s_level_above_its_valence_band_eV": 0.62, "as_percent_of_its_gap": 10, "steps": [{"from_charge": 3, "to_charge": 2, "G₀W₀'s_level_with_the_atoms_held_eV": 1.61, "r²SCAN's_relaxation_energy_eV": 0.89, "change_in_a_larger_supercell_eV": -0.09}]}, "(+2/+1)": {"r²SCAN's_level_as_percent_of_HSE06's_gap": 36, "G₀W₀'s_level_above_its_valence_band_eV": 2.21, "as_percent_of_its_gap": 37, "steps": [{"from_charge": 1, "to_charge": 2, "G₀W₀'s_level_with_the_atoms_held_eV": 1.21, "r²SCAN's_relaxation_energy_eV": 1.03, "change_in_a_larger_supercell_eV": -0.03}]}, "(+1/−1)": {"r²SCAN's_level_as_percent_of_HSE06's_gap": 78, "G₀W₀'s_level_above_its_valence_band_eV": 4.71, "as_percent_of_its_gap": 78, "steps": [{"from_charge": 1, "to_charge": 0, "G₀W₀'s_level_with_the_atoms_held_eV": 5.71, "r²SCAN's_relaxation_energy_eV": 0.58}, {"from_charge": -1, "to_charge": 0, "G₀W₀'s_level_with_the_atoms_held_eV": 3.15, "r²SCAN's_relaxation_energy_eV": 1.16, "change_in_a_larger_supercell_eV": -0.01}]}}}}, "HSE06": {"method": {"name": "HSE06 supercell at one k-point, with the atoms relaxed from where r²SCAN left them after a search in PBEsol, and also from where the other hybrid did, and corrected for its size, with r²SCAN's changes of energy in a larger supercell of 192 atoms", "program": "Our DFT code, after the semilocal runs in VASP 6.6.1, with our own scripts for the search, the relaxations and the size correction", "known_error": "As it's run here, against 9 measured levels of interstitials (all in Si or Ge), this method was 0.13 eV off on average, or 12% of the gap (28% at worst), where guessing mid-gap is 26% off. Any that it didn't find in the gap (2) count as at its edge. That missed our pass mark, since it lacked over a fifth of the levels. It gave no value for 1 more. The tests of the method as it's run here weren't blind: the calculation, and our rules for which values count, were refined after results on those cases had been seen, though nothing was fitted to them."}, "values": {"host_band_gap_eV": 5.74, "stable_charges": [3, 2, 1, -1], "further_charges_may_be_stable": true, "transition_levels": [{"charges": "+3/+2", "above_valence_band_eV": 0.38, "below_conduction_band_eV": 5.35}, {"charges": "+2/+1", "above_valence_band_eV": 2.15, "below_conduction_band_eV": 3.59}, {"charges": "+1/-1", "above_valence_band_eV": 4.63, "below_conduction_band_eV": 1.11}], "capture_of_a_carrier": {"charge_before": 2, "captures": "electron", "zero_phonon_line_eV": 3.59, "relaxation_energy_eV": 1.24, "mean_phonon_energy_meV": 69, "huang_rhys_factor": 18.0, "classical_barrier_to_nonradiative_capture_eV": 1.12, "emission_peak_if_radiative_eV": 2.35, "emission_width_at_300_K_eV": 0.74}}}, "DD-RSH-CAM": {"method": {"name": "DD-RSH-CAM supercell at one k-point, with the atoms relaxed from where r²SCAN left them after a search in PBEsol, and corrected for its size, with r²SCAN's changes of energy in a larger supercell of 192 atoms", "program": "Our DFT code, after the semilocal runs in VASP 6.6.1, with our own scripts for the search, the relaxations and the size correction", "known_error": "As it's run here, against 9 measured levels of interstitials (all in Si or Ge), this method was 0.23 eV off on average, or 20% of the gap (54% at worst), and mostly too high, where guessing mid-gap is 26% off. Any that it didn't find in the gap (2) count as at its edge. That missed our pass mark, since it lacked over a fifth of the levels. It gave no value for 1 more. The tests of the method as it's run here weren't blind: the calculation, and our rules for which values count, were refined after results on those cases had been seen, though nothing was fitted to them."}, "values": {"host_band_gap_eV": 6.72, "stable_charges": [3, 2, 1, -1], "further_charges_may_be_stable": true, "transition_levels": [{"charges": "+3/+2", "above_valence_band_eV": 0.86, "below_conduction_band_eV": 5.86}, {"charges": "+2/+1", "above_valence_band_eV": 3.54, "below_conduction_band_eV": 3.19}, {"charges": "+1/-1", "above_valence_band_eV": 5.39, "below_conduction_band_eV": 1.33}], "capture_of_a_carrier": {"charge_before": 1, "captures": "hole", "zero_phonon_line_eV": 3.54, "relaxation_energy_eV": 1.4, "mean_phonon_energy_meV": 63, "huang_rhys_factor": 22.3, "classical_barrier_to_nonradiative_capture_eV": 0.81, "emission_peak_if_radiative_eV": 2.13, "emission_width_at_300_K_eV": 0.76}}}}, "formation_energy_from_the_elements_in_mid_gap": {"about": "The guest comes from its element at 0 K, and any atom that it replaces returns to its own, so no compound limits their chemical potentials. The Fermi level is in the middle of HSE06's gap, and each method has its own lowest charge there. The elements have r²SCAN's structures and magnetic orders in each method, but for weak moments and moves worth under 0.05 eV, and any change that r²SCAN found in a larger supercell is added in each. Unless it's noted otherwise, the r²SCAN and rev-vdW-DF2 values are VASP's, shifted by our DFT code's difference from it on single points in r²SCAN. The HSE06 value comes from the same code and supercells as its levels, with no dispersion forces. The rev-vdW-DF2 value comes from single points in VASP on r²SCAN's structures and spins, at each charge within 0.5 eV of the lowest in r²SCAN. HSE06's and rev-vdW-DF2's formation energies haven't been checked against measurements.", "r²SCAN": {"program": "VASP, shifted towards our DFT code", "charge": 1, "energy_eV": 3.27}, "HSE06": {"program": "our DFT code", "charge": 1, "energy_eV": 3.19, "by_charge_with_fermi_level_at_valence_band_top_eV": {"+3": -2.2, "+2": -1.82, "+1": 0.33, "−1": 9.58}}, "rev-vdW-DF2": {"program": "VASP, shifted towards our DFT code", "charge": 1, "energy_eV": 3.28}, "agreement": {"on_the_sign": "they agree", "spread_eV": 0.09, "spread_as_percent_of_the_mean_size": 3}}, "explaining_quantities": {"about": "These are for the first supercell, and the charges that came out stable, except those whose energy is only an estimate. Each functional relaxes from the last one's structure, and stops once it's predicted to gain under 8 meV more (16 in r²SCAN, after its first step), so distances may be a few hundredths of an Å off its own minimum, or still the last one's. One k-point can split bonds that should be equal, by as much as 6% for a soft centre in a narrow gap, and so a splitting of that size doesn't show a real distortion. A guest's move off its site may be false too. Orbitals are Kohn–Sham ones at the supercell's one k-point, which misses the band edges, and count from that functional's own valence-band top with no correction for the cell's charge, so they aren't transition levels. The nearest atoms needn't all be bonded.", "host_band_edges_on_r²SCAN's_structure_with_the_mean_potentials_aligned": {"r²SCAN": {"valence_band_top_eV": 0.0, "conduction_band_bottom_eV": 4.57}, "HSE06": {"valence_band_top_eV": -0.73, "conduction_band_bottom_eV": 4.98}}, "host_static_permittivity_in_r²SCAN_principal_values": [20.5, 24.6, 25.8], "r²SCAN": {"moments_and_shares": "within VASP's atomic spheres", "by_charge": {"+3": {"nearest_atoms_Å": {"O": [1.81, 1.81, 1.84, 1.86, 2.2]}, "largest_move_of_a_host_atom_Å": 0.34, "the_cell's_moment_μB": 0, "highest_filled_orbital": {"eV": -0.14, "percent_on_the_guest": 1}, "lowest_empty_orbital": {"eV": 0.72, "percent_on_the_guest": 44}}, "+2": {"no_atom_moved_in_this_functional": true, "nearest_atoms_Å": {"O": [1.86, 1.89, 1.96, 1.97, 2.17]}, "largest_move_of_a_host_atom_Å": 0.28, "the_cell's_moment_μB": 1, "moment_on_the_guest_μB": 0.54, "highest_filled_orbital": {"eV": 0.14, "percent_on_the_guest": 35}, "lowest_empty_orbital": {"eV": 1.6, "percent_on_the_guest": 59}}, "+1": {"no_atom_moved_in_this_functional": true, "nearest_atoms_Å": {"O": [1.87, 1.96, 2.1, 2.13, 2.16]}, "largest_move_of_a_host_atom_Å": 0.23, "the_cell's_moment_μB": 0, "highest_filled_orbital": {"eV": 1.44, "percent_on_the_guest": 67}, "lowest_empty_orbital": {"eV": 4.44, "percent_on_the_guest": 6}}, "-1": {"nearest_atoms_Å": {"O": [1.99, 2.05, 2.07, 2.41], "Zr": [2.44]}, "largest_move_of_a_host_atom_Å": 0.81, "the_cell's_moment_μB": 0, "highest_filled_orbital": {"eV": 2.68, "percent_on_the_guest": 26}, "lowest_empty_orbital": {"eV": 4.41, "percent_on_the_guest": 8}}, "-2": {"is_settled": false, "nearest_atoms_Å": {"O": [2.03, 2.06, 2.22, 2.4], "Zr": [2.45]}, "largest_move_of_a_host_atom_Å": 0.8, "the_cell's_moment_μB": 1, "moment_on_the_guest_μB": 0.06, "highest_filled_orbital": {"eV": 4.01, "percent_on_the_guest": 11}, "lowest_empty_orbital": {"eV": 4.49, "percent_on_the_guest": 6}}, "-3": {"is_settled": false, "nearest_atoms_Å": {"O": [2.01, 2.05, 2.4, 2.5], "Zr": [2.44]}, "largest_move_of_a_host_atom_Å": 0.77, "the_cell's_moment_μB": 0, "highest_filled_orbital": {"eV": 4.03, "percent_on_the_guest": 13}, "lowest_empty_orbital": {"eV": 4.6, "percent_on_the_guest": 1}}}}, "HSE06": {"moments_and_shares": "Hirshfeld's and Voronoi's, in our DFT code", "by_charge": {"+3": {"nearest_atoms_Å": {"O": [1.79, 1.79, 1.81, 1.83, 2.2]}, "largest_move_of_a_host_atom_Å": 0.34, "the_cell's_moment_μB": 0, "highest_filled_orbital": {"eV": -0.15, "percent_on_the_guest": 0}, "lowest_empty_orbital": {"eV": 2.1, "percent_on_the_guest": 42}}, "+2": {"nearest_atoms_Å": {"O": [1.85, 1.88, 1.95, 1.96, 2.17]}, "largest_move_of_a_host_atom_Å": 0.29, "the_cell's_moment_μB": 1, "moment_on_the_guest_μB": 0.65, "highest_filled_orbital": {"eV": -0.06, "percent_on_the_guest": 14}, "lowest_empty_orbital": {"eV": 3.54, "percent_on_the_guest": 60}}, "+1": {"nearest_atoms_Å": {"O": [1.88, 1.97, 2.12, 2.13, 2.16]}, "largest_move_of_a_host_atom_Å": 0.22, "the_cell's_moment_μB": 0, "highest_filled_orbital": {"eV": 1.18, "percent_on_the_guest": 54}, "lowest_empty_orbital": {"eV": 5.63, "percent_on_the_guest": 5}}, "-1": {"nearest_atoms_Å": {"O": [1.99, 2.06, 2.07, 2.39], "Zr": [2.45]}, "largest_move_of_a_host_atom_Å": 0.79, "the_cell's_moment_μB": 0, "highest_filled_orbital": {"eV": 3.28, "percent_on_the_guest": 26}, "lowest_empty_orbital": {"eV": 5.56, "percent_on_the_guest": 8}}, "-2": {"is_settled": false, "nearest_atoms_Å": {"O": [2.04, 2.06, 2.26, 2.38], "Zr": [2.47]}, "largest_move_of_a_host_atom_Å": 0.78, "the_cell's_moment_μB": 1, "moment_on_the_guest_μB": 0.07, "highest_filled_orbital": {"eV": 4.58, "percent_on_the_guest": 12}, "lowest_empty_orbital": {"eV": 5.69, "percent_on_the_guest": 5}}, "-3": {"is_settled": false, "nearest_atoms_Å": {"O": [2.02, 2.03, 2.35], "Zr": [2.43, 2.49]}, "largest_move_of_a_host_atom_Å": 0.72, "the_cell's_moment_μB": 0, "highest_filled_orbital": {"eV": 4.6, "percent_on_the_guest": 16}, "lowest_empty_orbital": {"eV": 5.82, "percent_on_the_guest": 1}}}}, "DD-RSH-CAM": {"moments_and_shares": "Hirshfeld's and Voronoi's, in our DFT code", "by_charge": {"+3": {"nearest_atoms_Å": {"O": [1.85, 1.9, 1.93, 1.94, 2.25]}, "largest_move_of_a_host_atom_Å": 0.39, "the_cell's_moment_μB": 2, "moment_on_the_guest_μB": 0.82, "highest_filled_orbital": {"eV": -0.14, "percent_on_the_guest": 0}, "lowest_empty_orbital": {"eV": 3.07, "percent_on_the_guest": 4}}, "+2": {"nearest_atoms_Å": {"O": [1.86, 1.89, 1.95, 1.96, 2.17]}, "largest_move_of_a_host_atom_Å": 0.31, "the_cell's_moment_μB": 1, "moment_on_the_guest_μB": 0.8, "highest_filled_orbital": {"eV": -0.14, "percent_on_the_guest": 1}, "lowest_empty_orbital": {"eV": 6.4, "percent_on_the_guest": 34}}, "+1": {"nearest_atoms_Å": {"O": [1.9, 1.99, 2.1, 2.14, 2.14]}, "largest_move_of_a_host_atom_Å": 0.2, "the_cell's_moment_μB": 0, "highest_filled_orbital": {"eV": 0.85, "percent_on_the_guest": 44}, "lowest_empty_orbital": {"eV": 6.64, "percent_on_the_guest": 4}}, "-1": {"nearest_atoms_Å": {"O": [2.0, 2.08, 2.08, 2.35], "Zr": [2.46]}, "largest_move_of_a_host_atom_Å": 0.75, "the_cell's_moment_μB": 0, "highest_filled_orbital": {"eV": 3.72, "percent_on_the_guest": 26}, "lowest_empty_orbital": {"eV": 6.55, "percent_on_the_guest": 7}}, "-2": {"is_settled": false, "nearest_atoms_Å": {"O": [2.07, 2.07, 2.25, 2.36, 2.57], "Zr": [2.48]}, "largest_move_of_a_host_atom_Å": 0.74, "the_cell's_moment_μB": 1, "moment_on_the_guest_μB": 0.07, "highest_filled_orbital": {"eV": 4.93, "percent_on_the_guest": 10}, "lowest_empty_orbital": {"eV": 6.71, "percent_on_the_guest": 4}}, "-3": {"is_settled": false, "nearest_atoms_Å": {"O": [2.07, 2.11, 2.26, 2.38], "Zr": [2.49]}, "largest_move_of_a_host_atom_Å": 0.8, "the_cell's_moment_μB": 2, "moment_on_the_guest_μB": 0.1, "highest_filled_orbital": {"eV": 5.01, "percent_on_the_guest": 8}, "lowest_empty_orbital": {"eV": 6.73, "percent_on_the_guest": 1}}}}}, "structure": {"host": {"relaxed_in": "r²SCAN", "relaxed_by": "our DFT code", "cell": {"a": 5.051, "b": 5.078, "c": 5.266, "beta": 90.03}, "sites": [["Hf", "2a", 0.2324, 0, 0.032], ["Zr", "2a", 0.234, 0.501, 0.4687], ["O", "2a", 0.0368, 0.2497, 0.7328], ["O", "2a", 0.0386, 0.7501, 0.7708], ["O", "2a", 0.428, 0.1385, 0.3663], ["O", "2a", 0.4337, 0.6431, 0.1328]], "starting_structure": "an ordered model of a disordered alloy, made by putting other elements into a structure from the Materials Project or the Crystallography Open Database and relaxing it with the learned potential PET-OMat"}, "defect_in_r²SCAN": {"supercell_vectors_Å": [[-0.005, 0.0, 10.532], [10.099, 0.0, 5.265], [-0.002, 10.155, 5.266]], "the_16_nearest_atoms_from_the_guest_by_charge_Å": {"+3": [["O", 1.2, -1.05, 0.85], ["O", -0.85, 0.99, -1.26], ["O", 1.12, 1.36, 0.52], ["O", -1.24, -1.38, -0.01], ["O", -1.47, 0.86, 1.39], ["Zr", 0.22, 0.24, 2.55], ["O", 1.67, -1.09, -1.76], ["Hf", 0.35, -2.52, -0.86], ["Hf", -2.66, 0.27, -0.41], ["Hf", 2.76, 0.17, -0.46], ["O", 1.59, 1.47, -1.99], ["Hf", 0.31, 2.87, -0.8], ["O", -0.65, -1.66, -2.54], ["Zr", 0.3, 0.17, -3.13], ["O", -0.71, -1.61, 2.83], ["O", -1.36, 3.5, 0.15]], "+2": [["O", -0.85, 1.02, -1.31], ["O", 1.28, -1.05, 0.9], ["O", 1.21, 1.43, 0.58], ["O", -1.3, -1.49, 0.05], ["O", -1.44, 0.85, 1.38], ["Zr", 0.28, 0.23, 2.51], ["Hf", 0.33, -2.49, -0.83], ["Hf", -2.61, 0.25, -0.41], ["O", 1.69, -1.1, -1.74], ["Hf", 2.74, 0.18, -0.42], ["O", 1.61, 1.47, -1.97], ["Hf", 0.33, 2.84, -0.77], ["O", -0.66, -1.66, -2.52], ["Zr", 0.3, 0.18, -3.09], ["O", -0.69, -1.62, 2.83], ["O", -1.35, 3.5, 0.15]], "+1": [["O", -0.8, 1.08, -1.31], ["O", 1.39, -1.02, 0.93], ["O", -1.31, -1.63, 0.15], ["O", -1.35, 0.86, 1.4], ["O", 1.36, 1.52, 0.72], ["Zr", 0.39, 0.24, 2.49], ["Hf", -2.52, 0.24, -0.37], ["Hf", 0.38, -2.45, -0.75], ["O", 1.79, -1.09, -1.71], ["Hf", 2.77, 0.21, -0.34], ["Hf", 0.4, 2.83, -0.7], ["O", 1.7, 1.48, -1.89], ["O", -0.6, -1.64, -2.45], ["Zr", 0.37, 0.21, -3.0], ["O", -0.6, -1.61, 2.87], ["O", -1.28, 3.51, 0.21]], "-1": [["O", 1.34, 1.17, -0.9], ["O", -1.03, 1.13, 1.36], ["O", -1.27, 0.53, -1.55], ["O", 1.49, -1.44, -1.23], ["Zr", -2.42, -0.23, 0.23], ["Hf", 0.41, -0.2, -2.58], ["Zr", 0.35, -2.59, 0.49], ["O", -1.52, -2.16, -0.35], ["Zr", 0.36, 2.6, 0.58], ["O", 1.69, 1.17, 1.73], ["Hf", 0.35, -0.21, 2.67], ["Zr", 2.71, -0.18, 0.17], ["O", 1.91, -1.48, 1.65], ["O", -0.66, -2.0, 2.3], ["O", -1.3, 3.16, -0.44], ["O", -0.64, -1.98, -3.0]], "-2, not settled": [["O", -1.04, 1.19, 1.29], ["O", 1.29, 1.23, -1.04], ["O", -1.32, 0.63, -1.68], ["O", 1.45, -1.4, -1.3], ["Zr", -2.45, -0.17, 0.14], ["Zr", 0.34, -2.54, 0.42], ["Hf", 0.35, -0.15, 2.6], ["Zr", 2.65, -0.13, 0.09], ["Hf", 0.38, -0.12, -2.63], ["O", -1.55, -2.14, -0.41], ["Zr", 0.34, 2.61, 0.5], ["O", 1.71, 1.25, 1.68], ["O", 1.9, -1.44, 1.6], ["O", -0.66, -1.96, 2.24], ["O", -1.32, 3.23, -0.52], ["O", -0.66, -1.91, -3.06]], "-3, not settled": [["O", -1.09, 1.22, 1.17], ["O", 1.18, 1.26, -1.11], ["O", 1.43, -1.36, -1.36], ["Zr", -2.43, -0.13, 0.01], ["O", -1.51, 0.69, -1.87], ["Zr", 0.26, -2.48, 0.32], ["Hf", 0.34, -0.11, 2.54], ["Zr", 2.59, -0.1, 0.04], ["Hf", 0.26, -0.09, -2.63], ["Zr", 0.29, 2.63, 0.42], ["O", 1.7, 1.31, 1.64], ["O", -1.68, -2.21, -0.44], ["O", 1.88, -1.41, 1.57], ["O", -0.7, -1.92, 2.18], ["O", -1.38, 3.27, -0.6], ["O", -0.72, -1.9, -3.09]]}}}, "notes": {"on all the methods": ["Charges from +3 to −3 were calculated, in a supercell of 96 atoms whose images lie 10.5 Å apart. There, at one mean-value k-point, away from Γ, VASP relaxed 155 defect structures with PBEsol, and then, with r²SCAN, the best at each charge that the defect held. A relaxation stops, often at its first step in the second functional, once it is predicted to gain under 4 meV more in the first or 8 meV in the second (16 after its first step), and that gain is counted. One that runs out of steps may have up to 50 meV left. The size correction (after Kumagai and Oba) uses a static permittivity of 20 to 26 by axis. Of the structures in PBEsol, 84 began from random places, at charges of +3, +2, +1, 0, −1, −2 and −3. Where PBEsol left other forms near the best there, the lowest few were relaxed in r²SCAN too. Last, eight in PBEsol began from the best structure of a nearby charge. That stage found no clearly lower state that is counted. Since the first supercell's size can decide between close structures, one more of them, at a charge of −3, was relaxed in r²SCAN in a larger one too. No clearly lower state came of that.", "Only its likeliest places and some random ones were calculated, so a lower one may have been missed.", "A guest that takes a host atom's site, and leaves that atom between the others, can count as this defect too, but the search often misses such forms. The values aren't compared with those of the two as separate defects, which may cost less.", "Only the nearest neighbours are listed, so longer bonds may be left out.", "Every value leaves out spin–orbit coupling, which in r²SCAN narrows the host's gap by 0.03 eV (1%).", "The host was relaxed with its symmetry kept. On a coarser k-mesh that both codes took, VASP's gap with the supercell's PAW files differs from our DFT code's in HSE06 by −0.027 eV (−0.5%), and in DD-RSH-CAM by −0.045 eV (−0.7%). The conduction-band bottom is set by our DFT code's gap, so depths below it from VASP's cells would change by as much against VASP's own.", "DD-RSH-CAM's share of exact exchange comes from the electronic permittivity in r²SCAN, and wasn't made self-consistent. Fitted to the screening in the random-phase approximation on r²SCAN's bands, its inverse range is 1.51 Å⁻¹.", "The search can still miss a lower structure. In 91 settled defects of a random sample, twelve further random starting structures at each charge that they held lowered the least energy at some Fermi level by over 0.1 eV in 11, in r²SCAN's first supercell. The median of those falls was 0.4 eV (17% of the gap), and the largest 1.9 eV. Counting unstable charges too, 27 of 424 states fell by over 0.1 eV. This record's values include no such further random structures.", "To scale any error here, 0.1 eV is 1.8% of this crystal's gap in HSE06. The tests and other runs of ours that the methods' notes cite mostly used earlier builds of the programs."], "on r²SCAN": ["Aligned by the mean electrostatic potential, HSE06's valence-band top lies 0.73 eV below r²SCAN's, and its conduction-band bottom 0.41 eV above r²SCAN's, whose gap is 4.57 eV with the supercell's settings. Unless it is said below, a deep level stays put while those edges move, so its depth changes by that edge's shift.", "With r²SCAN, VASP also relaxed the states that are stable or nearly so in a larger supercell, of 192 atoms whose images lie 14.3 Å apart, and corrected them likewise. That changed their energies by +0.11 eV at +3, +0.02 eV at +2, −0.01 eV at +1, −0.01 eV at 0, −0.02 eV at −1, −0.03 eV at −2 and −0.07 eV at −3. The results include those changes, while the structures and the relaxation that follows a capture are the first cell's. Any other charge takes the change of the nearest one that was repeated. Counting from the valence-band top, the first cell alone gave (+3/+2) at 0.86 eV; (+2/+1) at 2.09 eV; (+1/−1) at 4.48 eV; (−1/−2) at 5.14 eV; (−2/−3) at 5.37 eV. Not all of that is settled.", "The level (+1/−1) takes more than one electron at once (negative U), and there the charge 0 lies 0.30 eV higher.", "At a charge of +1, it has 5 O at 1.87 to 2.16 Å. At a charge of +2, with one unpaired electron and 54% of the atoms' spin on one Cu, it has 5 O at 1.86 to 2.17 Å. At a charge of +3, it has 5 O at 1.81 to 2.20 Å. At a charge of −1, it has 4 O at 1.99 to 2.41 Å, and one O atom has moved 0.8 Å away from it. At a charge of −2, with one unpaired electron and 61% of the atoms' spin on two Zr, it has 4 O at 2.03 to 2.40 Å and 1 Zr at 2.45 Å, and one O atom has moved 0.8 Å away from it.", "Of that relaxation, 0.30 eV is the correction for the cell's size, mostly for the ions' polarisation beyond it. The motion and its forces are only those within the cell. By the forces that set off that motion, the phonons' mean energy is 64 meV, and so the Huang–Rhys factor is 16. That makes the band 0.59 eV wide at half its height in the cold, and 0.65 eV at 300 K. The two states' parabolas cross 1.7 eV up, which is the classical barrier to capture without light. Any error in HSE06's gap passes into these energies. Stiff modes rule the phonons' mean energy, so the Huang–Rhys factor is a lower bound. This isn't the light of a transition within Cu's own d or f shells, which wasn't calculated. The electron is taken from its band's edge, though by this method it first traps itself in this crystal, by 0.38 eV, which would lower the zero-phonon line by as much. In our tests of an earlier version of this method in GaN, emission peaks were 0.15 to 0.9 eV too low, or 4 to 26% of its gap.", "Where Cu has a partly filled d or f shell, its levels are less sure, since r²SCAN misplaces such a shell. The spin isn't settled, since in the first supercell, with two unpaired electrons the charge of −3 lies only about 0.05 eV higher than with none.", "A charge more negative than −1 would be unusual for this defect, and isn't counted. Its last electrons may be trapped on the host's atoms beside it. Whether a charge more negative than −1 is stable isn't known, since that turns on an energy that this method can't give.", "These numbers aren't settled, and are only for information. With the Fermi level at the valence-band top, the formation energy came out at 14.50 eV at a charge of −2 and 19.84 eV at −3. Counted from the valence-band top, the runs put the level (−1/−2) at 5.13 eV and the level (−2/−3) at 5.33 eV.", "With the Fermi level less than 0.82 eV above the valence-band top its energy is below zero, so it would form until it had pushed the Fermi level back.", "HSE06 often makes so wide a gap too narrow, by a few tenths of an eV or, in the widest, by over 2 eV, so levels may lie further from one edge or both than is given, and one just inside the true gap may be missed. The edges' error also passes into the formation energies of charged states, and of those with a shallow or localised carrier.", "The chemical potentials rest on energies at 0 K in r²SCAN, by our DFT code, of the elements, the host and any competing phases, each relaxed within its symmetry and searched for lower magnetic states in small cells. Those phases were picked from lists of known and predicted crystals by earlier calculations and learned potentials' estimates, so one may have been missed. Unmeasured cells that seem to be only the host with a little of the guest weren't counted.", "No charge more positive than +3 was calculated, though it may reach one, so a level may be missing, and the formation energy too high."], "on HSE06": ["Our DFT code then relaxed the perfect cell and eleven of the defect's structures in HSE06, on the same lattice. The perfect cell's atoms moved by up to 0.02 Å, which gained 0.13 eV, and the defect's structures were given the same moves beforehand. The valence-band top and the gap of 5.74 eV are HSE06's by our DFT code for the crystal's own cell, whose atoms were relaxed likewise, but on a k-mesh and with its symmetry kept. That widened the gap by 0.03 eV.", "The study in r²SCAN has these doubts. A charge more negative than −1 would be unusual for this defect, and isn't counted. Its last electrons may be trapped on the host's atoms beside it. Whether a charge more negative than −1 is stable isn't known, since that turns on an energy that this method can't give. The hybrid started only from its structures and what those became in the other hybrid, so a level beside a charge of −2 isn't settled here either.", "At each structure's end our DFT code searched for a lower electronic state, with the net spin free. The atoms were held in that search, so it can miss a state that is lower only once they have moved. For the states that count it found none more than 0.03 eV lower.", "At a charge of +3 the defect was also relaxed from the structure and spin that it has in DD-RSH-CAM, which gave no clearly lower state that it holds tightly. At a charge of −3 the defect was also relaxed from the structure and spin that it has in DD-RSH-CAM, which gave no clearly lower state that it holds tightly.", "With r²SCAN, VASP also relaxed the states that are stable or nearly so in a larger supercell, of 192 atoms whose images lie 14.3 Å apart, and corrected them likewise. That changed their energies by +0.11 eV at +3, +0.02 eV at +2, −0.01 eV at +1, −0.01 eV at 0, −0.02 eV at −1, −0.03 eV at −2 and −0.07 eV at −3. HSE06 wasn't run in that cell, and its energies at those charges are given the same changes. Any other charge takes the change of the nearest one that was repeated.", "As the Fermi level rises through the gap, the defect's charge seems to go from +3 to +2, then +1, then −1, then −2, then −3. (+3/+2) lies 0.38 eV above the valence-band top and 5.35 eV below the conduction-band bottom. (+2/+1) lies 2.15 eV above the valence-band top and 3.59 eV below the conduction-band bottom. (+1/−1) lies 4.63 eV above the valence-band top and 1.11 eV below the conduction-band bottom. It takes more than one electron at once (negative U), and there the charge 0 lies 0.30 eV higher. (−1/−2) isn't settled, and came out 5.28 eV above the valence-band top and 0.45 eV below the conduction-band bottom. (−2/−3) isn't settled, and came out 5.53 eV above the valence-band top and 0.20 eV below the conduction-band bottom.", "Counting from the valence-band top, the study from r²SCAN's energies, in HSE06's gap of 5.71 eV on r²SCAN's structure, has (+3/+2) at 0.77 eV; (+2/+1) at 2.06 eV; (+1/−1) at 4.48 eV; (−1/−2) at 5.13 eV; (−2/−3) at 5.33 eV. Not all of that study's levels are settled.", "At a charge of +1, it has 5 O at 1.88 to 2.16 Å. At a charge of +2, with one unpaired electron and 63% of the atoms' spin on one Cu, it has 5 O at 1.85 to 2.17 Å. At a charge of +3, it has 4 O at 1.79 to 1.83 Å. At a charge of −1, it has 4 O at 1.99 to 2.39 Å, and one O atom has moved 0.8 Å away from it. At a charge of −2, with one unpaired electron and 44% of the atoms' spin on one Zr, it has 4 O at 2.04 to 2.38 Å and 1 Zr at 2.47 Å, and one O atom has moved 0.8 Å away from it.", "The defect's own relaxation in HSE06 gained 0.06 eV at +3, 0.04 eV at +2, 0.01 eV at +1, 0.01 eV at 0, 0.01 eV at −1, 0.03 eV at −2 and 0.06 eV at −3.", "At a charge of +2 the defect can capture an electron from the conduction-band bottom, which frees 3.59 eV. The atoms then move, by 2.5 amu^½ Å in mass-weighted distance, and give 1.24 eV to phonons, so the emission peaks at 2.35 eV. Of that relaxation, 0.31 eV is the correction for the cell's size, mostly for the ions' polarisation beyond it. The motion and its forces are only those within the cell. By the forces that set off that motion, the phonons' mean energy is 69 meV, and so the Huang–Rhys factor is 18. That makes the band 0.69 eV wide at half its height in the cold, and 0.74 eV at 300 K. The two states' parabolas cross 1.1 eV up, which is the classical barrier to capture without light. Any error in HSE06's gap passes into these energies. Stiff modes rule the phonons' mean energy, so the Huang–Rhys factor is a lower bound. This isn't the light of a transition within Cu's own d or f shells, which wasn't calculated. This hybrid's light, as it's calculated here, wasn't checked against measurement.", "Where Cu has a partly filled d or f shell, its levels are less sure, since its starting structures and spins come from semilocal functionals, and a hybrid too can misplace such a shell. That near the conduction-band bottom, and at so high a charge, (−2/−3) may not lie in the gap at all, given the error of the correction for the cell's size.", "HSE06 often makes so wide a gap too narrow, by a few tenths of an eV or, in the widest, by over 2 eV, so levels may lie further from one edge or both than is given, and one just inside the true gap may be missed."], "on DD-RSH-CAM": ["Our DFT code then relaxed the perfect cell and nine of the defect's structures in DD-RSH-CAM, on the same lattice. The perfect cell's atoms moved by up to 0.06 Å, which gained 0.25 eV, and the defect's structures were given the same moves beforehand. The valence-band top and the gap of 6.72 eV are DD-RSH-CAM's by our DFT code for the crystal's own cell, whose atoms were relaxed likewise, but on a k-mesh and with its symmetry kept. That widened the gap by 0.06 eV. DD-RSH-CAM's share of exact exchange falls from 100% at short range to 20% at long range, which is the inverse of the crystal's electronic permittivity, and is half way between at 0.3 Å. Where a band edge is made of d levels whose shell isn't full, DD-RSH-CAM's gap can be far too wide: by 1 to 3 eV in the monoxides from MnO to NiO (Liu et al., 2020, J. Phys.: Condens. Matter 32, 015502). In our tests it is 0.7 eV too wide in TiO₂, whose shell is empty, and in LiCoO₂, whose cobalt has no moment, it is 6.5 eV where HSE06 gives 4.2.", "The study in r²SCAN has these doubts. A charge more negative than −1 would be unusual for this defect, and isn't counted. Its last electrons may be trapped on the host's atoms beside it. Whether a charge more negative than −1 is stable isn't known, since that turns on an energy that this method can't give. The hybrid started only from its structures, so a level beside a charge of −2 isn't settled here either.", "At each structure's end our DFT code searched for a lower electronic state, with the net spin free. The atoms were held in that search, so it can miss a state that is lower only once they have moved. For the states that count it found none more than 0.03 eV lower.", "With r²SCAN, VASP also relaxed the states that are stable or nearly so in a larger supercell, of 192 atoms whose images lie 14.3 Å apart, and corrected them likewise. That changed their energies by +0.11 eV at +3, +0.02 eV at +2, −0.01 eV at +1, −0.01 eV at 0, −0.02 eV at −1, −0.03 eV at −2 and −0.07 eV at −3. DD-RSH-CAM wasn't run in that cell, and its energies at those charges are given the same changes. Any other charge takes the change of the nearest one that was repeated.", "As the Fermi level rises through the gap, the defect's charge seems to go from +3 to +2, then +1, then −1, then −2, then −3. (+3/+2) lies 0.86 eV above the valence-band top and 5.86 eV below the conduction-band bottom. (+2/+1) lies 3.54 eV above the valence-band top and 3.19 eV below the conduction-band bottom. (+1/−1) lies 5.39 eV above the valence-band top and 1.33 eV below the conduction-band bottom. It takes more than one electron at once (negative U), and there the charge 0 lies 0.26 eV higher. (−1/−2) isn't settled, and came out 5.93 eV above the valence-band top and 0.79 eV below the conduction-band bottom. (−2/−3) isn't settled, and came out 6.16 eV above the valence-band top and 0.56 eV below the conduction-band bottom.", "Counting from the valence-band top, the study from r²SCAN's energies, in HSE06's gap of 5.7 eV, has (+3/+2) at 0.77 eV; (+2/+1) at 2.06 eV; (+1/−1) at 4.48 eV; (−1/−2) at 5.13 eV; (−2/−3) at 5.33 eV. Not all of that study's levels are settled.", "At a charge of +1, it has 5 O at 1.90 to 2.14 Å. At a charge of +2, with one unpaired electron and 76% of the atoms' spin on one Cu, it has 5 O at 1.86 to 2.17 Å. At a charge of +3, with two unpaired electrons and 79% of the atoms' spin on one Cu and one O, it has 5 O at 1.85 to 2.25 Å. At a charge of −1, it has 4 O at 2.00 to 2.35 Å, and one O atom has moved 0.7 Å away from it. At a charge of −2, with one unpaired electron and 50% of the atoms' spin on one Zr, it has 4 O at 2.07 to 2.36 Å and 1 Zr at 2.48 Å, and one O atom has moved 0.7 Å away from it.", "The defect's own relaxation in DD-RSH-CAM gained 0.39 eV at +3, 0.12 eV at +2, 0.04 eV at +1, 0.02 eV at 0, 0.07 eV at −1, 0.11 eV at −2 and 0.11 eV at −3.", "At a charge of +1 the defect can capture a hole from the valence-band top, which frees 3.54 eV. The atoms then move, by 2.7 amu^½ Å in mass-weighted distance, and give 1.40 eV to phonons, so the emission peaks at 2.13 eV. Of that relaxation, 0.35 eV is the correction for the cell's size, mostly for the ions' polarisation beyond it. The motion and its forces are only those within the cell. By the forces that set off that motion, the phonons' mean energy is 63 meV, and so the Huang–Rhys factor is 22. That makes the band 0.70 eV wide at half its height in the cold, and 0.76 eV at 300 K. The two states' parabolas cross 0.81 eV up, which is the classical barrier to capture without light. Any error in DD-RSH-CAM's gap passes into these energies. Stiff modes rule the phonons' mean energy, so the Huang–Rhys factor is a lower bound. This isn't the light of a transition within Cu's own d or f shells, which wasn't calculated. This hybrid's light, as it's calculated here, wasn't checked against measurement.", "Where Cu has a partly filled d or f shell, its levels are less sure, since its starting structures and spins come from semilocal functionals, and a hybrid too can misplace such a shell.", "The search can miss holes that are trapped on separate anions, and the hybrid was given a further start for them only where its notes say so, on one choice of atoms. So a state with several holes may lie lower than any here, by some tenths of an eV or more, which would move or add levels on the valence band's side.", "No charge more positive than +3 was calculated, though it may reach one, so a level may be missing, and the formation energy too high."]}, "run_times": ["HSE06 single point, with a search for lower states, in our DFT code, 2 runs (96 to 97 atoms): 584 to 774 s each on 8 vCPUs (AMD EPYC, Intel Xeon).", "HSE06 relaxation, with a search for lower states, in our DFT code, 12 runs (96 to 97 atoms): 505 to 9,233 s each on 8 vCPUs (AMD EPYC, Intel Xeon).", "HSE06 band edges of the host in our DFT code (12 atoms): 17 s on 16 vCPUs (AMD EPYC).", "HSE06 relaxation of the host's own cell in our DFT code (12 atoms): 60 s on 8 vCPUs (Intel Xeon).", "HSE06 band edges of the host in our DFT code (12 atoms): 54 s on 8 vCPUs (Intel Xeon).", "DD-RSH-CAM single point, with a search for lower states, in our DFT code, 2 runs (96 to 97 atoms): 1,252 to 2,443 s each on 8 vCPUs (AMD EPYC, Intel Xeon).", "DD-RSH-CAM relaxation, with a search for lower states, in our DFT code, 10 runs (96 to 97 atoms): 1,147 to 11,069 s each on 8 vCPUs (AMD EPYC, Intel Xeon).", "DD-RSH-CAM band edges of the host in our DFT code (12 atoms): 31 s on 16 vCPUs (AMD EPYC).", "DD-RSH-CAM relaxation of the host's own cell in our DFT code (12 atoms): 119 s on 8 vCPUs (AMD EPYC).", "DD-RSH-CAM band edges of the host in our DFT code (12 atoms): 67 s on 8 vCPUs (AMD EPYC).", "HSE06 single point of a reference in our DFT code (1 atoms): 38 s on 8 vCPUs (AMD EPYC).", "r²SCAN single point, with a search for lower states, in our DFT code, 7 runs (96 to 97 atoms): 56 to 442 s each on 8 vCPUs (AMD EPYC, Intel Xeon).", "r²SCAN single point of a reference in our DFT code (1 atoms): 4 s on 8 vCPUs (AMD EPYC).", "G₀W₀ of the host in our DFT code (12 atoms): 27 s on 16 vCPUs (AMD EPYC).", "G₀W₀ of a doped supercell in our DFT code, 4 runs (97 atoms): 104 to 373 s each on 16 vCPUs (Intel Xeon)."]}